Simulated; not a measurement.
{"formula": "LiMg2ScSe4", "space_group": "P2/m", "property": "spin–orbit splittings at the band edges", "method": {"name": "r²SCAN with spin–orbit coupling", "program": "dft", "known_error": "In our tests on 11 semiconductors with no atom heavier than tellurium, r²SCAN's split-off energies were typically 5% under the measured ones (in Carrier and Wei, arXiv:cond-mat/0403409), while its gaps are usually too narrow, and its spin splittings have had only one test against measurement (Sakano et al., arXiv:1205.3005)."}, "notes": ["The bands, and so the gap, were made self-consistent with spin–orbit coupling, with no atom moved.", "The crystal has an inversion, which with time reversal keeps every level twofold, so no band's spins are split.", "The remaining notes are on the crystal's structure and ground state.", "The gap in r²SCAN is typically 20 to 30% too narrow, by our tests."], "values": {"r²SCAN_gap_without_the_coupling_eV": 1.38, "r²SCAN_gap_with_the_coupling_eV": 1.25, "valence_top_at": "Γ", "conduction_bottom_at": "Γ", "valence_spin_splitting_meV": 0, "valence_spin_splitting_coefficient_α_eV_Å": 0, "conduction_spin_splitting_meV": 0, "conduction_spin_splitting_coefficient_α_eV_Å": 0}, "structure": {"cell": {"a": 6.647, "b": 3.882, "c": 6.667, "beta": 108.44}, "sites": [["Li", "1a", 0, 0, 0], ["Mg", "1e", 0.5, 0.5, 0], ["Mg", "1g", 0.5, 0, 0.5], ["Sc", "1f", 0, 0.5, 0.5], ["Se", "2m", 0.2455, 0, 0.7486], ["Se", "2n", 0.255, 0.5, 0.2565]], "relaxed_in": "r²SCAN", "starting_structure": "a calculated one from the Alexandria database"}, "ground_state": {"method": "r²SCAN", "program": "dft", "energy_above_hull_meV_per_atom": 42, "magnetic_order": "none"}, "notes_on_the_results": {"notes": ["Without the coupling, the valence edge at Γ has three levels within 122 meV. With it, the second pair of levels there lies 71 meV lower than the first, and the third 462 meV lower. The closest fit to one threefold level has a split-off energy of 414 meV. That doesn't count as a value, since without the coupling another level lies 421 meV lower, and the coupling here may be strong enough to mingle the two.", "Without the coupling, the conduction edge isn't a threefold level that lies clear of the other bands, so it gets no split-off energy."]}, "run_times": {"this_property": ["r²SCAN+SOC single point with band energies (8 atoms, 54 k-points, with a search for the band edges over many further k-points): 7 s on 16 vCPUs (Intel Xeon)."]}}